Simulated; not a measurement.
{"formula": "BiZn2ScO6", "space_group": "R3", "property": "phonon spectrum", "method": {"name": "harmonic phonons by finite displacements in r²SCAN", "program": "The DFT code for the forces and phonopy 4.13 for the interpolation, with our own scripts for the force constants and sums", "known_error": "In our tests of r²SCAN on insulators without moments, the highest optical frequency at Γ, without any longitudinal shift, was typically 1.3% from the measured one (91 crystals) and the entropy at 298 K 1.2% (62), with nine in ten within about 6 and 4%, but one soft polar mode was 30% too low."}, "notes": ["The force constants are from frozen waves at 4 distinct wavevectors, on a superlattice that is at least 10 Å across.", "The LO–TO splitting is from Born charges and ε∞ found by perturbation theory with r²SCAN.", "The optical frequencies at Γ are without the shift of the longitudinal modes.", "The sums over the modes are given whether or not the crystal survives to each temperature, and leave out anharmonicity and thermal expansion.", "An instability between the calculated wavevectors could be missed, as could a weak one to a uniform strain.", "The Debye temperature is that of a Debye spectrum with the same mean frequency, and can lie far from the usual one, which rests on the sound waves.", "The dispersion's lines are in the reciprocal axes of the conventional cell, and run from Γ up to the wave that doubles the primitive cell. A point with * is interpolated, which is least sure for the lowest branches, and can make a real mode imaginary. At ζ = 0 the longitudinal modes have their shift for that direction.", "Wavevectors q are in the reciprocal axes of the conventional cell.", "The vibrations are calculated without spin–orbit coupling, which can shift them with such heavy atoms.", "The remaining notes are on the crystal's structure and ground state.", "The gap of an oxide of Zn, Cd, In or tetravalent Sn in r²SCAN is often half the real one."], "values": {"has_imaginary_modes": false, "highest_frequency_cm-1": 654, "optical_frequencies_at_gamma_cm-1": [101, 131, 132, 132, 183, 183, 213, 213, 223, 258, 258, 291, 296, 296, 372, 377, 377, 445, 445, 447, 489, 503, 503, 535, 580, 580, 642], "highest_longitudinal_frequency_at_gamma_cm-1": 653, "frequencies_at_zone_boundary_cm-1": {"q = (0, 1/2, 1)": [68, 88, 103, 118, 128, 138, 148, 160, 169, 203, 225, 253, 255, 276, 284, 303, 319, 359, 394, 424, 431, 445, 456, 503, 518, 534, 549, 577, 628, 649], "q = (1/2, 0, 1/2)": [79, 89, 91, 110, 117, 135, 161, 171, 188, 201, 225, 240, 252, 270, 290, 308, 328, 337, 382, 412, 436, 445, 458, 487, 504, 533, 555, 587, 640, 651], "q = (0, 0, 3/2)": [82, 82, 100, 119, 119, 121, 158, 199, 199, 233, 233, 250, 259, 259, 281, 281, 339, 358, 394, 394, 428, 428, 480, 510, 520, 520, 567, 567, 637, 654]}, "dispersion_cm-1": {"(ζ, 0, 0)": {"ζ = 0": [0, 0, 0, 101, 131, 132, 142, 183, 184, 213, 223, 228, 258, 262, 291, 296, 301, 372, 377, 429, 445, 447, 489, 492, 503, 535, 547, 580, 642, 653], "ζ = 3/4*": [72, 85, 96, 108, 127, 142, 159, 171, 184, 208, 230, 243, 260, 277, 289, 297, 322, 349, 388, 414, 435, 447, 466, 493, 511, 532, 554, 578, 635, 652], "ζ = 3/2": [68, 88, 103, 118, 128, 138, 148, 160, 169, 203, 225, 253, 255, 276, 284, 303, 319, 359, 394, 424, 431, 445, 456, 503, 518, 534, 549, 577, 628, 649]}, "(ζ, ζ, 0)": {"ζ = 0": [0, 0, 0, 101, 131, 132, 142, 183, 184, 213, 223, 228, 258, 262, 291, 296, 301, 372, 377, 429, 445, 447, 489, 492, 503, 535, 547, 580, 642, 653], "ζ = 1/3*": [75, 85, 98, 106, 126, 142, 146, 162, 182, 200, 220, 240, 261, 279, 292, 315, 323, 342, 383, 415, 438, 443, 453, 491, 509, 533, 557, 584, 633, 651], "ζ = 1/2": [68, 88, 103, 118, 128, 138, 148, 160, 169, 203, 225, 253, 255, 276, 284, 303, 319, 359, 394, 424, 431, 445, 456, 503, 518, 534, 549, 577, 628, 649]}, "(0, 0, ζ)": {"ζ = 0": [0, 0, 0, 101, 132, 132, 151, 183, 183, 213, 213, 258, 258, 286, 296, 296, 348, 377, 377, 377, 445, 445, 451, 503, 503, 517, 580, 580, 640, 652], "ζ = 3/4*": [55, 57, 94, 104, 125, 133, 143, 180, 190, 211, 240, 251, 263, 270, 290, 291, 339, 371, 381, 387, 435, 442, 465, 503, 514, 519, 569, 578, 639, 653], "ζ = 3/2": [82, 82, 100, 119, 119, 121, 158, 199, 199, 233, 233, 250, 259, 259, 281, 281, 339, 358, 394, 394, 428, 428, 480, 510, 520, 520, 567, 567, 637, 654]}}, "density_of_states": {"bin_width_cm-1": 40, "percent_of_modes": [0, 4, 9, 10, 7, 7, 8, 9, 4, 4, 6, 7, 7, 6, 4, 3, 4]}, "mean_frequency_cm-1": 323, "mean_frequency_by_element_cm-1": {"Bi": 159, "Zn": 166, "Sc": 270, "O": 412}, "debye_temperature_of_the_mean_frequency_K": 620, "widest_gap_cm-1": 41, "branch_groups": [{"branches": 28, "range_cm-1": [0, 587], "kinetic_energy_percent": {"O": 58, "Zn": 21, "Bi": 11, "Sc": 11}}, {"branches": 1, "range_cm-1": [628, 642], "kinetic_energy_percent": {"O": 94}}, {"branches": 1, "range_cm-1": [649, 654], "kinetic_energy_percent": {"O": 95}}], "zero_point_energy_meV_per_atom": 60.1, "vibrational_free_energy_meV_per_atom": {"50 K": 60, "100 K": 58, "200 K": 48, "298 K": 30, "600 K": -62, "1000 K": -241}, "vibrational_entropy_J_per_K_mol_atoms": {"50 K": 1.5, "100 K": 5.4, "200 K": 14.0, "298 K": 21.2, "600 K": 36.6, "1000 K": 48.8}, "isochoric_heat_capacity_J_per_K_mol_atoms": {"50 K": 3.3, "100 K": 8.6, "200 K": 16.1, "298 K": 19.9, "600 K": 23.4, "1000 K": 24.4}, "isochoric_specific_heat_at_298_K_J_per_g_K": 0.414, "mean_on_site_force_constant_N_per_m": {"Bi": 466, "Zn": 137, "Sc": 221, "O": 181}, "rms_displacement_along_one_axis_at_298_K_Å": {"Bi": 0.06, "Zn": 0.088, "Sc": 0.069, "O": 0.083}, "rms_displacement_along_one_axis_at_0_K_Å": {"Bi": 0.027, "Zn": 0.044, "Sc": 0.041, "O": 0.056}, "rms_displacement_by_axis_at_298_K_Å": {"Bi": {"c": 0.063, "perpendicular to c": 0.059}, "Zn": {"c": 0.104, "perpendicular to c": 0.08}, "Sc": {"c": 0.071, "perpendicular to c": 0.068}, "O": {"c": 0.091, "perpendicular to c": 0.079}}}, "structure": {"cell": {"a": 5.319, "c": 14.277}, "sites": [["Bi", "3a", 0, 0, 0], ["Zn", "3a", 0, 0, 0.2152], ["Zn", "3a", 0, 0, 0.7145], ["Sc", "3a", 0, 0, 0.497], ["O", "9b", 0.0047, 0.3064, 0.5977], ["O", "9b", 0.0034, 0.6976, 0.0974]], "relaxed_in": "r²SCAN", "starting_structure": "a calculated one from the Alexandria database"}, "ground_state": {"method": "r²SCAN", "program": "dft", "energy_above_hull_meV_per_atom": 32, "magnetic_order": "none"}, "notes_on_the_results": {"notes": ["The zone's boundary is listed only where a wave doubles the cell. The softest mode there has 43% of its kinetic energy on Bi, 40% on Zn and 15% on O."]}, "run_times": {"this_property": ["r²SCAN single point, 21 runs (10 atoms, 6×6×6 k-mesh): 28 to 54 s each on 4 vCPUs (Intel Xeon), summing to 16 min.", "r²SCAN single point, 72 runs (20 atoms, 108 k-points): 9 to 39 s each on 16 vCPUs, summing to 24 min.", "r²SCAN DFPT permittivity and Born charges with their ground state (10 atoms, 5×5×5 k-mesh, further k-points of its own for the field's response): 25 s on 16 vCPUs (Intel Xeon).", "phonopy, phonon spectrum and thermal properties from given force constants (10 atoms): 6 s on 4 vCPUs (AMD EPYC).", "phonopy, phonon density of states from given force constants (10 atoms): 3 s on 4 vCPUs (AMD EPYC).", "phonopy, phonon dispersion from given force constants (10 atoms): 2 s on 4 vCPUs (AMD EPYC).", "Together these used 7.5 vCPU-hours."]}}